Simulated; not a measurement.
{"formula": "Cs3Mg2Br7", "space_group": "I4/mmm", "property": "relaxed structure and formation energy", "method": {"name": "r²SCAN+rVV10", "program": "dft"}, "notes": ["A learned potential took the relaxation's first steps, and DFT finished it. No distortion of lower symmetry was looked for, except any that an order of spins or orbitals brings, so the crystal may be unstable against one.", "The hull is built from a list of measured and predicted phases of these elements, in the same method. Most of those were relaxed by a learned potential and then loosely by DFT, which in a few left the potential's cell as it was.", "A label such as Cs1 counts that element's sites, in the structure's order.", "The formation energy is relative to bcc Cs, hcp Mg and solid Br₂.", "Our list of phases has no other structure of this formula, so none was compared.", "The gap of a halide in r²SCAN+rVV10 is typically 25 to 35% too narrow, by our tests."], "values": {"formation_energy_eV_per_atom": -1.914, "energy_above_hull_meV_per_atom": 19, "cohesive_energy_eV_per_atom": 3.28, "band_gap_eV": 4.04, "gap_is_direct": false, "least_direct_gap_eV": 4.3, "density_g_per_cm3": 4.14, "volume_Å3_per_atom": 33.62, "magnetic_order": "none", "dimensions_of_bonding": 3, "is_polar": false, "nearest_neighbours_Å": {"Mg–Br": 2.64, "Cs–Br": 3.59}, "neighbours": {"Cs1": "12 Br (8 at 3.75 and 4 at 3.78 Å) [CsBr₁₂ cuboctahedron]", "Cs2": "9 Br (1 at 3.59, 4 at 3.67 and 4 at 3.79 Å)", "Mg": "6 Br (1 at 2.64, 4 at 2.68 and 1 at 2.72 Å) [MgBr₆ octahedron]", "Br1": "2 Mg at 2.72 Å (180° apart) and 4 Cs at 3.78 Å", "Br2": "1 Mg at 2.64 Å and 5 Cs (1 at 3.59 and 4 at 3.79 Å)", "Br3": "2 Mg at 2.68 Å (176° apart) and 4 Cs (2 at 3.67 and 2 at 3.75 Å)"}, "lowest_mixture_of_other_formulas": [{"formula": "CsMgBr3", "space_group": "P6_3/mmc", "share_of_atoms": 0.833, "formation_energy_eV_per_atom": -1.908, "structure_is_from": "the Materials Project"}, {"formula": "CsBr", "space_group": "Pm-3m", "share_of_atoms": 0.167, "formation_energy_eV_per_atom": -2.06, "structure_is_from": "the Materials Project"}], "energy_above_that_mixture_meV_per_atom": 19}, "structure": {"cell": {"a": 5.35, "c": 28.188}, "sites": [["Cs", "2a", 0, 0, 0], ["Cs", "4e", 0, 0, 0.1824], ["Mg", "4e", 0, 0, 0.4035], ["Br", "2b", 0, 0, 0.5], ["Br", "4e", 0, 0, 0.3099], ["Br", "8g", 0, 0.5, 0.0934]], "relaxed_in": "r²SCAN+rVV10", "before_relaxation": {"source": "a calculated one from the Alexandria database", "space_group": "I4/mmm", "cell": {"a": 5.473, "c": 28.71}, "sites": [["Cs", "2a", 0, 0, 0], ["Cs", "4e", 0, 0, 0.1819], ["Mg", "4e", 0, 0, 0.404], ["Br", "2b", 0, 0, 0.5], ["Br", "4e", 0, 0, 0.3116], ["Br", "8g", 0, 0.5, 0.0934]]}}, "notes_on_the_results": {"notes": ["Through its 6 Br, Mg shares corners with 5 Mg (Mg–Br–Mg 176 to 180°). That count leaves out Cs.", "No moments survive from a start with parallel spins.", "The band gap is indirect, from the zone-boundary point k = (0.5, 0.5, 0) to Γ. The least direct gap lies at Γ. Here k is in the reciprocal axes of the conventional cell."], "on_the_method": {"known_error": "On compounds with a large volume per atom in our tests, it missed measured formation enthalpies by 0.06 eV per atom and volumes by 1.7% on average. Its competing phases and elements may have used any of our builds. Put on one zero, their energies agreed within 0.13 meV per atom in nine of ten, but about one magnetic run in fifty ended in another state."}}, "run_times": {"relaxation_and_ground_state": ["The learned potential PET-MAD, first guess at the structure, which DFT may not use (12 atoms): 8 s on 4 vCPUs (Intel Xeon).", "r²SCAN+rVV10 single point, 2 runs (12 atoms): 12 s (25 k-points, spin-polarised) and 14 s (100 k-points) on 4 vCPUs (Intel Xeon).", "r²SCAN+rVV10 relaxation (12 atoms, 25 k-points, 5 steps): 14 s on 4 vCPUs (Intel Xeon).", "r²SCAN+rVV10 single point with band energies (12 atoms, 25 k-points, bands at 29 k-points): 3 s on 16 vCPUs (AMD EPYC).", "r²SCAN+rVV10 single point with band energies (12 atoms, 25 k-points, bands at 23 k-points): 11 s on 4 vCPUs (Intel Xeon).", "Together these used 4.7 vCPU-minutes."]}}